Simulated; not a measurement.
{"formula": "C22H24N4O4Zn", "space_group": "P-1", "property": "band gap under pressure", "method": {"name": "r²SCAN+rVV10, from cells of slightly less and more volume with the shape and atoms relaxed, at 0 K", "program": "dft", "known_error": "In our tests of r²SCAN on nine mostly stiff crystals without moments, the gap's dE/d ln V was on average 1.0 eV from the measured one and its dE/dP 7 meV per GPa, though a soft crystal's error per GPa can be many times that."}, "notes": ["Its molecules, chains or layers are only weakly bound to one another, so the modulus, and any slope per GPa, is rough.", "The remaining notes are on the crystal's structure and ground state.", "The gap in r²SCAN+rVV10 is typically 20 to 30% too narrow, by our tests."], "caution": "Some of these results are doubtful; see the notes after them.", "values": {"gap_slope_with_pressure_meV_per_GPa": -94.4, "gap_slope_with_log_volume_eV": 1.06, "least_direct_gap_slope_with_log_volume_eV": 0.94, "hydrostatic_bulk_modulus_GPa": 11.3}, "structure": {"cell": {"a": 6.877, "b": 8.17, "c": 9.803, "alpha": 82.42, "beta": 73.13, "gamma": 75.07}, "sites": [["N", "2i", 0.0771, 0.0431, 0.4933], ["N", "2i", 0.2708, 0.8917, 0.8213], ["H", "2i", 0.0796, 0.6785, 0.4084], ["H", "2i", 0.0772, 0.4793, 0.3533], ["H", "2i", 0.0952, 0.7566, 0.7658], ["H", "2i", 0.162, 0.4688, 0.7777], ["H", "2i", 0.1966, 0.956, 0.2887], ["H", "2i", 0.2992, 0.5689, 0.2829], ["H", "2i", 0.3273, 0.3784, 0.0942], ["H", "2i", 0.3037, 0.2391, 0.5286], ["H", "2i", 0.35, 0.5, 0.9281], ["H", "2i", 0.3652, 0.6577, 0.5417], ["H", "2i", 0.471, 0.0169, 0.862], ["H", "2i", 0.5148, 0.2943, 0.9408], ["Zn", "1a", 0, 0, 0], ["C", "2i", 0.0409, 0.696, 0.2], ["C", "2i", 0.1145, 0.3577, 0.8369], ["C", "2i", 0.1287, 0.5972, 0.3184], ["C", "2i", 0.2018, 0.2901, 0.9511], ["C", "2i", 0.2113, 0.0284, 0.37], ["C", "2i", 0.2445, 0.7916, 0.734], ["C", "2i", 0.3566, 0.3727, 0.9793], ["C", "2i", 0.3956, 0.7379, 0.6093], ["C", "2i", 0.3915, 0.1019, 0.3382], ["C", "2i", 0.4216, 0.2061, 0.4293], ["C", "2i", 0.4506, 0.9405, 0.787], ["O", "2i", 0.1168, 0.8218, 0.1417], ["O", "2i", 0.164, 0.1614, 0.0329]], "relaxed_in": "r²SCAN+rVV10", "starting_structure": "a measured one from the Crystallography Open Database"}, "ground_state": {"method": "r²SCAN+rVV10", "program": "dft", "energy_above_hull_meV_per_atom": 207, "band_gap_eV": 1.86, "magnetic_order": "none"}, "notes_on_the_results": {"notes": ["With 2% less and more volume (steps of 0.02 in ln V), and the shape and atoms relaxed, the pressure changes by +0.25 and −0.20 GPa, which is a bulk modulus of 11.3 GPa. Each 1% of volume changes a by −0.06%, b by 0.63% and c by 0.37%, and the angles too.", "The r²SCAN+rVV10 gap changes by −22 meV when squeezed and by +21 meV when stretched, so dE/d ln V is 1.06 eV and dE/dP is −94.4 meV per GPa.", "The least direct gap changes by −19 meV when squeezed and by +19 meV when stretched, so its dE/d ln V is 0.94 eV and its dE/dP is −83.8 meV per GPa.", "A slope of under 1 eV in the volume is within the method's error, so even its sign is unsure.", "The remaining notes are on the crystal's structure and ground state.", "Its volume ends 7% smaller than in the measured structure from which it began. The calculation leaves out thermal and zero-point expansion."]}, "run_times": {"this_property": ["r²SCAN+rVV10 relaxation in a fixed cell, 11 runs (55 atoms, 96 k-points): from 31 s (5 steps) to 93 s (8 steps) on 16 vCPUs, summing to 12 min.", "r²SCAN+rVV10 single point with band energies, 3 runs (55 atoms, bands at 48 k-points): from 11 s (24 k-points) to 15 s (18 k-points) on 16 vCPUs, summing to 41 s.", "Together these used 3.4 vCPU-hours."]}}